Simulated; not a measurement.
{"material": "amorphous SiO₂/largely crystalline HfO₂ with an oxide layer of 75% Dy and 25% Lu", "family": "dipole layers between amorphous silica and largely crystalline hafnia", "design": {"dopant": "Dy", "codopant": "Lu", "share": 25}, "added_cations_1e14_per_cm2": {"Dy": 5.44, "Lu": 1.81}, "method": "Learned potentials made this structure. NEP89 quenched the two films, and PET-MAD relaxed them, and then, with every mass set to 25 u, melted the middle of the stack at 5000 K, held it at 3200 K for 4.5 ps, cooled it to 1400 K in 9 ps and then to 100 K, and relaxed it. r²SCAN in our DFT code at 500 eV (PAW, Γ point, dipole correction) then relaxed it for up to 12 steps, towards 0.12 eV/Å. Atoms tagged 0 stayed where the potentials put them, and those tagged 2 moved as one body. The undoped stacks' and crystalline oxides' values were calculated beforehand in our DFT code, with the same PAW files. A threshold shift is the vacuum step of a blank, which is the same stack with a layer of HfO₂, less this stack's. The learned potential is poor for open 4f shells, so it melted Y in place of Dy, and only the DFT relaxation tells the two apart. There Dy is trivalent, with its 4f electrons held in the core, so their levels are left out of the gap.", "check_against_measurements": "This method missed its check: for six elements, differences between mean shifts were 0.32 V off, where 0.25 was allowed and predicting no change gives 0.44. That supports a large change's direction, and not its size. The other quantities are unchecked. Measured with Dy alone, in other stacks: about −0.25 V from a 1 nm cap, of which an unknown share reached the interface (Van Elshocht et al., Journal of Vacuum Science and Technology B 27, 209, 2009). No measured shift was compared for Lu.", "limits": "There is no silicon channel, gate metal or fixed charge, and the layer was put at the interface by hand. The potentials have no explicit long-range electrostatics. PET-MAD's energies favour large dipoles more than r²SCAN's do, so it probably exaggerates differences between layers. The slab's free faces can set its gap. The melt's height is fixed by an assumed volume for each oxide, which the added thickness mostly repeats.", "note": "This is one small glass. Its step scatters from glass to glass by 0.6 to 1.2 V, depending on the layer, so only the mean of many is a prediction. A state's shares are as our DFT code divides it among the atoms, and another division would give other shares.", "caution": "Some of these results are doubtful; see the notes after them.", "zero_of_the_shifts": "The blank only adds HfO₂ to HfO₂, which should shift nothing, yet its vacuum step lies 0.26 ± 0.05 V from that of the stack with no layer, for an unknown cause. So the zero of these shifts is unsure by about that much, and those from the blank were mostly more negative than the measured ones.", "threshold_shift_of_all_cells_V": {"mean": -0.38, "standard_error": 0.07, "cells": 128, "mean_from_the_stack_with_no_layer": -0.116}, "r2SCAN": {"vacuum_step_hafnia_less_silica_eV": -1.19, "slab_gap_eV": 4.376, "highest_filled_state_shares": {"Si": 0.01, "O": 0.94, "Hf": 0.05, "Dy": 0.01, "Lu": 0.0}, "lowest_empty_state_shares": {"Si": 0.0, "O": 0.4, "Hf": 0.58, "Dy": 0.02, "Lu": 0.0}, "threshold_shift_V": -1.114, "largest_force_left_eV_per_angstrom": 0.084, "dopants": {"Dy": {"effective_coordination_number": 5.11, "oxygen_bond_angstrom": 2.264, "share_of_its_oxygens_on_Si": 0.58, "share_of_its_oxygens_on_Hf": 0.5}, "Lu": {"effective_coordination_number": 4.35, "oxygen_bond_angstrom": 2.161, "share_of_its_oxygens_on_Si": 0.82, "share_of_its_oxygens_on_Hf": 0.27}}, "Si_O_Si_bridges": 37, "oxygens_on_one_Si": 22, "O_O_bonds": 0}, "structure_from_the_learned_potentials": {"cell_angstrom": [10.5, 10.5, 29.0], "elements": "Si O Si Si Si O O Si O O Si O O O O O Si O Si O O O O Si O Si Si O O O O Si O O O Si Si Si O O O Si Si Si Si O Si O O O O O O Si O O Si O O O O O O O O O Si O O Si O O Hf Hf O O O O Hf O Hf O O O O O O O Hf O O O O Hf Hf O O O Hf Hf O O Hf Hf O O O Hf O O O O O O O Hf Hf O Hf O O O O O O O O Hf O Hf O Hf Hf O O Hf O Hf O Hf O Hf Hf O O O Dy Dy O O Dy O O Lu O Lu O O O Dy Dy O Dy O", "tags": "00010100000110000111010101100011010000111011011010101100001101001110101121222121112211121121222212212221221122112221221111221112121121122122111111111111111111111111", "positions_angstrom": [[4.517, 4.554, 6.152], [3.075, 4.313, 6.845], [4.161, 9.939, 6.169], [7.187, 8.724, 14.242], [8.043, 7.101, 6.235], [4.186, 0.329, 10.202], [4.951, 3.144, 5.496], [3.866, 0.668, 8.65], [1.1, 3.578, 8.512], [8.564, 9.489, 8.601], [5.426, 1.963, 6.512], [1.359, 9.784, 11.889], [0.762, 1.823, 11.933], [9.339, 2.092, 8.24], [1.422, 2.11, 6.405], [8.844, 5.83, 5.638], [1.598, 0.598, 6.985], [6.657, 9.353, 12.883], [4.006, 0.839, 14.125], [7.488, 0.416, 10.62], [9.036, 8.365, 6.297], [4.659, 7.616, 11.612], [6.899, 2.22, 7.078], [9.659, 3.248, 14.67], [2.257, 0.732, 8.464], [6.033, 7.234, 10.814], [7.931, 9.479, 10.096], [7.51, 6.721, 7.732], [4.508, 1.939, 7.866], [8.569, 0.456, 6.343], [10.023, 6.446, 12.177], [8.713, 7.407, 12.15], [5.689, 4.797, 7.259], [9.05, 4.667, 15.183], [2.621, 10.382, 5.95], [6.006, 6.187, 8.031], [9.541, 4.578, 6.354], [8.461, 1.982, 6.859], [1.811, 6.999, 10.9], [5.741, 6.136, 9.626], [8.925, 8.59, 11.068], [9.264, 9.726, 7.133], [9.385, 5.877, 16.268], [1.258, 7.67, 16.253], [1.624, 3.633, 6.959], [3.093, 2.182, 13.933], [0.624, 0.398, 12.746], [5.227, 0.574, 5.698], [5.984, 7.769, 14.812], [0.638, 4.596, 6.094], [1.23, 4.451, 12.064], [5.017, 7.252, 7.31], [9.61, 0.012, 13.191], [1.15, 6.157, 12.084], [9.304, 4.631, 7.987], [4.519, 5.859, 5.161], [5.155, 7.275, 5.684], [0.322, 10.137, 7.178], [7.73, 9.838, 15.329], [0.359, 0.832, 16.702], [6.736, 7.377, 5.3], [2.763, 7.963, 15.752], [4.384, 8.617, 5.263], [4.37, 9.854, 7.809], [7.273, 6.639, 11.75], [9.816, 3.539, 10.455], [0.086, 3.281, 11.856], [8.979, 3.137, 5.837], [3.72, 0.503, 15.748], [10.008, 3.449, 8.872], [9.031, 8.114, 18.271], [9.496, 3.364, 13.056], [3.743, 2.935, 22.319], [1.826, 6.724, 19.695], [8.986, 1.524, 21.834], [3.745, 1.562, 23.793], [1.996, 4.052, 22.017], [3.681, 7.525, 20.034], [0.244, 2.938, 22.314], [7.217, 2.69, 20.14], [5.563, 1.313, 19.668], [9.129, 2.846, 18.271], [5.492, 1.524, 21.833], [3.741, 6.822, 23.764], [3.714, 2.678, 20.074], [0.286, 8.035, 20.16], [5.942, 0.088, 17.64], [1.998, 9.309, 22.005], [7.315, 9.265, 18.479], [5.432, 2.52, 18.033], [7.244, 4.383, 23.837], [7.377, 5.601, 19.646], [3.74, 4.38, 23.839], [0.247, 8.192, 22.285], [5.492, 5.53, 23.403], [8.992, 4.05, 22.022], [5.658, 8.022, 18.127], [3.749, 9.618, 23.823], [8.996, 0.268, 23.411], [0.128, 9.536, 18.19], [5.491, 4.05, 22.027], [0.246, 4.383, 23.832], [7.246, 8.189, 22.289], [3.72, 3.71, 18.158], [0.243, 6.822, 23.757], [5.489, 6.777, 21.811], [1.899, 2.424, 18.121], [9.055, 6.684, 19.684], [5.501, 9.307, 22.008], [1.996, 6.782, 21.807], [7.238, 0.15, 19.956], [5.577, 1.322, 13.926], [7.241, 1.564, 23.794], [0.248, 9.62, 23.823], [0.246, 1.564, 23.784], [8.959, 1.405, 19.679], [3.748, 8.19, 22.287], [7.241, 6.823, 23.766], [5.595, 6.737, 19.646], [5.039, 5.173, 18.528], [0.279, 2.696, 20.246], [6.651, 3.748, 16.056], [8.988, 6.779, 21.808], [7.25, 9.619, 23.828], [0.175, 8.884, 16.054], [2.192, 5.03, 18.611], [9.535, 5.339, 17.813], [1.995, 5.53, 23.396], [1.375, 7.649, 17.897], [7.241, 2.936, 22.32], [0.205, 0.256, 19.814], [1.939, 1.75, 15.92], [8.993, 5.53, 23.398], [0.161, 5.432, 20.046], [7.266, 8.018, 20.179], [5.499, 0.268, 23.412], [1.999, 1.526, 21.832], [0.361, 3.911, 18.703], [8.996, 9.307, 22.006], [1.999, 0.268, 23.409], [3.974, 0.104, 19.65], [2.141, 1.089, 19.702], [9.716, 0.036, 15.198], [0.733, 3.256, 15.116], [2.08, 10.162, 18.188], [3.182, 3.522, 16.225], [4.01, 9.423, 17.54], [3.98, 7.554, 13.86], [8.798, 1.966, 15.202], [1.15, 0.554, 14.324], [6.702, 5.535, 14.841], [4.58, 5.459, 14.198], [8.819, 0.105, 17.98], [2.806, 4.329, 14.227], [7.986, 6.626, 16.237], [5.8, 0.329, 11.844], [3.885, 10.046, 13.129], [6.529, 8.588, 10.058], [8.451, 7.752, 13.738], [2.864, 8.887, 10.842], [7.176, 4.014, 18.228], [0.394, 6.354, 15.815], [6.554, 1.569, 15.923], [2.054, 6.348, 13.437]]}, "structure_after_r2SCAN": {"cell_angstrom": [10.5, 10.5, 29.0], "elements": "Si O Si Si Si O O Si O O Si O O O O O Si O Si O O O O Si O Si Si O O O O Si O O O Si Si Si O O O Si Si Si Si O Si O O O O O O Si O O Si O O O O O O O O O Si O O Si O O Hf Hf O O O O Hf O Hf O O O O O O O Hf O O O O Hf Hf O O O Hf Hf O O Hf Hf O O O Hf O O O O O O O Hf Hf O Hf O O O O O O O O Hf O Hf O Hf Hf O O Hf O Hf O Hf O Hf Hf O O O Dy Dy O O Dy O O Lu O Lu O O O Dy Dy O Dy O", "tags": "00010100000110000111010101100011010000111011011010101100001101001110101121222121112211121121222212212221221122112221221111221112121121122122111111111111111111111111", "positions_angstrom": [[4.517, 4.554, 6.152], [3.075, 4.313, 6.845], [4.161, 9.939, 6.169], [7.103, 8.925, 14.198], [8.043, 7.101, 6.235], [4.171, 0.397, 10.196], [4.951, 3.144, 5.496], [3.866, 0.668, 8.65], [1.1, 3.578, 8.512], [8.564, 9.489, 8.601], [5.426, 1.963, 6.512], [1.149, 9.942, 11.869], [0.673, 1.999, 11.849], [9.339, 2.092, 8.24], [1.422, 2.11, 6.405], [8.844, 5.83, 5.638], [1.598, 0.598, 6.985], [6.602, 9.524, 12.816], [3.903, 1.031, 13.896], [7.475, 0.517, 10.498], [9.036, 8.365, 6.297], [4.575, 7.748, 11.515], [6.899, 2.22, 7.078], [9.579, 3.525, 14.575], [2.257, 0.732, 8.464], [5.958, 7.332, 10.773], [7.892, 9.547, 10.06], [7.51, 6.721, 7.732], [4.508, 1.939, 7.866], [8.569, 0.456, 6.343], [9.934, 6.573, 12.181], [8.627, 7.53, 12.149], [5.689, 4.797, 7.259], [8.992, 4.969, 15.013], [2.621, 10.382, 5.95], [6.006, 6.187, 8.031], [9.541, 4.578, 6.354], [8.461, 1.982, 6.859], [1.69, 7.22, 10.843], [5.734, 6.172, 9.627], [8.858, 8.704, 11.079], [9.264, 9.726, 7.133], [9.29, 6.206, 16.069], [1.185, 7.992, 16.001], [1.624, 3.633, 6.959], [2.996, 2.362, 13.664], [0.456, 0.604, 12.696], [5.227, 0.574, 5.698], [5.878, 7.991, 14.737], [0.638, 4.596, 6.094], [1.163, 4.635, 11.954], [5.017, 7.252, 7.31], [9.432, 0.308, 13.17], [1.063, 6.345, 12.016], [9.304, 4.631, 7.987], [4.519, 5.859, 5.161], [5.155, 7.275, 5.684], [0.322, 10.137, 7.178], [7.631, 10.02, 15.299], [0.34, 1.169, 16.591], [6.736, 7.377, 5.3], [2.694, 8.264, 15.514], [4.384, 8.617, 5.263], [4.37, 9.854, 7.809], [7.172, 6.758, 11.782], [9.723, 3.663, 10.415], [0.017, 3.46, 11.801], [8.979, 3.137, 5.837], [3.682, 0.754, 15.53], [10.008, 3.449, 8.872], [9.025, 8.412, 17.972], [9.403, 3.573, 12.962], [3.759, 3.289, 22.004], [1.845, 7.037, 19.397], [9.002, 1.878, 21.519], [3.761, 1.917, 23.479], [2.012, 4.407, 21.702], [3.693, 7.877, 19.702], [0.26, 3.293, 22.0], [7.218, 3.035, 19.81], [5.582, 1.636, 19.36], [9.142, 3.195, 17.976], [5.508, 1.879, 21.518], [3.757, 7.177, 23.45], [3.735, 3.026, 19.767], [0.302, 8.388, 19.848], [5.878, 0.419, 17.414], [2.014, 9.664, 21.69], [7.31, 9.577, 18.14], [5.46, 2.852, 17.715], [7.26, 4.738, 23.523], [7.382, 5.926, 19.362], [3.756, 4.735, 23.525], [0.263, 8.547, 21.971], [5.508, 5.885, 23.088], [9.008, 4.404, 21.708], [5.668, 8.332, 17.824], [3.765, 9.973, 23.509], [9.012, 0.623, 23.096], [0.139, 9.818, 18.02], [5.507, 4.405, 21.713], [0.262, 4.738, 23.517], [7.262, 8.544, 21.975], [3.744, 4.036, 17.868], [0.259, 7.177, 23.442], [5.505, 7.132, 21.496], [1.933, 2.746, 17.853], [9.057, 6.997, 19.39], [5.517, 9.662, 21.693], [2.012, 7.137, 21.492], [7.26, 0.478, 19.633], [5.471, 1.53, 13.694], [7.257, 1.919, 23.48], [0.264, 9.975, 23.509], [0.262, 1.918, 23.47], [8.949, 1.747, 19.358], [3.764, 8.545, 21.972], [7.257, 7.178, 23.451], [5.611, 7.064, 19.34], [5.058, 5.494, 18.236], [0.309, 3.038, 19.939], [6.542, 4.047, 15.718], [9.004, 7.134, 21.493], [7.266, 9.974, 23.514], [0.135, 9.227, 15.868], [2.222, 5.356, 18.314], [9.544, 5.67, 17.591], [2.011, 5.885, 23.081], [1.348, 7.936, 17.633], [7.257, 3.291, 22.006], [0.184, 0.607, 19.568], [1.889, 2.016, 15.739], [9.009, 5.885, 23.083], [0.194, 5.765, 19.771], [7.272, 8.359, 19.862], [5.515, 0.623, 23.097], [2.015, 1.881, 21.517], [0.39, 4.247, 18.414], [9.012, 9.662, 21.691], [2.015, 0.623, 23.095], [3.974, 0.445, 19.393], [2.142, 1.424, 19.431], [9.585, 0.372, 15.188], [0.66, 3.52, 14.986], [2.07, 10.453, 17.972], [3.196, 3.785, 15.943], [3.99, 9.705, 17.34], [3.934, 7.756, 13.731], [8.685, 2.282, 15.136], [1.033, 0.798, 14.236], [6.674, 5.806, 14.529], [4.563, 5.676, 13.925], [8.819, 0.412, 17.652], [2.823, 4.523, 13.963], [7.805, 6.786, 16.156], [5.804, 0.508, 11.727], [3.779, 10.201, 12.941], [6.499, 8.659, 10.01], [8.346, 7.897, 13.729], [2.75, 9.121, 10.901], [7.189, 4.386, 17.879], [0.254, 6.729, 15.554], [6.378, 1.905, 15.709], [1.996, 6.533, 13.342]]}, "notes_on_the_results": {"known_limit": "Where our DFT code holds a lanthanide's 4f shell in the core, it uses pslibrary's PAW files with an added f projector. That projector was set by agreement with VASP, so a repeat in VASP isn't wholly independent. "}, "run_times": ["melt and quench of 2 cells with the learned potential PET-MAD, 64 runs (164 atoms): 1,991 to 6,834 s each on 4 vCPUs (AMD EPYC, Intel Xeon).", "r²SCAN relaxation in our DFT code, 128 runs (164 atoms): 151 to 884 s each on 16 vCPUs (AMD EPYC, Intel Xeon).", "HSE06 single point in our DFT code, 4 runs (164 atoms): 485 to 964 s each on 16 vCPUs (AMD EPYC, Intel Xeon)."]}